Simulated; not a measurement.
{"formula": "YPd3P2", "space_group": "C2/m", "property": "plasma frequency and Fermi velocity", "method": {"name": "r²SCAN", "program": "The DFT code and BoltzTraP2 26.3.1", "known_error": "In our tests on 28 metals, its plasma frequencies missed the measured ones by 13% in the median and were mostly too high, most of all in the magnets Fe and FeSn, at 1.7 and 2.6 times the measured."}, "notes": ["BoltzTraP2 interpolated the bands from 614 irreducible k-points. The sums over the Fermi surface are at 300 K, without spin–orbit coupling. The plasma frequency is Drude's, unscreened. All electrons are taken to have one mean free path λ, which isn't calculated. Correlations that make electrons heavier are left out."], "structure": {"cell": {"a": 16.122, "b": 3.874, "c": 9.907, "beta": 107.16}, "sites": [["Y", "2a", 0, 0, 0], ["Y", "4i", 0.1465, 0, 0.7006], ["Pd", "2d", 0, 0.5, 0.5], ["Pd", "4i", 0.045, 0, 0.3289], ["Pd", "4i", 0.2326, 0, 0.3902], ["Pd", "4i", 0.3198, 0, 0.0357], ["Pd", "4i", 0.3672, 0, 0.7909], ["P", "4i", 0.2035, 0, 0.1377], ["P", "4i", 0.3672, 0, 0.5483], ["P", "4i", 0.4624, 0, 0.199]], "relaxed_in": "r²SCAN", "starting_structure": "a calculated one from the Alexandria database"}, "values": {"plasma_frequency_eV": 2.22, "rms_fermi_velocity_1e5_m_per_s": 3.03, "resistivity_times_mean_free_path_1e-16_ohm_m2": 33.5, "lowest_plasma_frequency_eV": 1.79, "highest_plasma_frequency_eV": 2.55, "resistivity_times_mean_free_path_along_best_axis_1e-16_ohm_m2": 28.0, "resistivity_times_mean_free_path_along_worst_axis_1e-16_ohm_m2": 45.4}, "ground_state": {"method": "r²SCAN", "program": "dft", "energy_above_hull_meV_per_atom": 25, "magnetic_order": "none"}, "notes_on_the_results": {"notes": ["The plasma frequency is 2.55 eV along b, 2.24 at 6° from the normal to the ab plane and 1.79 at 6° from a, with a root mean square of 2.22. On their own k-mesh, these sums have 0.34 states per eV and atom at the Fermi level.", "The resistivity times λ is 28.0 × 10⁻¹⁶ Ω m² along b, 31.5 at 3° from the normal to the ab plane and 45.4 at 3° from a, with a harmonic mean of 33.5."]}, "run_times": {"this_property": ["r²SCAN single point with band energies, 5 runs (18 atoms, 180 k-points): from 25 s (bands at 82 k-points) to 43 s (bands at 320 k-points) on 16 vCPUs (AMD EPYC), summing to 3.0 min.", "BoltzTraP2, band interpolation and Boltzmann transport, 3 runs (18 atoms, 8 bands): from 3 s (82 irreducible k-points) to 3 s (614 irreducible k-points) on 4 vCPUs (AMD EPYC), summing to 9 s.", "Together these used 49 vCPU-minutes."]}}